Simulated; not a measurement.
{"formula": "Ba2GaSbS5", "space_group": "Cmc2_1", "property": "Mössbauer parameters", "of": {"nucleus": "121Sb"}, "method": {"name": "r²SCAN+rVV10", "program": "dft", "known_error": "In our tests its isomer shifts missed 16 measured ones by 0.5 mm/s on average, and its quadrupole couplings missed 83 measured ones of various elements, three of them Sb's, by 10% in the median."}, "notes": ["The parameters are for atoms at rest. Velocities are for the γ ray of 37.13 keV. The coupling is eQVzz, for the ground level's tabulated quadrupole moment Q of −543 mb (Stone, IAEA, INDC(NDS)-0833, 2021).", "The isomer shift is against InSb, from the density at the nucleus by a straight line that is fitted to the measured shifts of 16 sites. In our tests that line put InSb itself at +0.47 mm/s, and not at zero. How well it ranks similar crystals hasn't been tested.", "Spin–orbit coupling is left out, which can move the gradients at and beside Sb. In our tests it moved some heavy elements' by next to nothing, and Bi's in Bi₂Se₃ by over half.", "The remaining notes are on the crystal's structure and ground state.", "The gap in r²SCAN+rVV10 is typically 20 to 30% too narrow, by our tests."], "caution": "The crystal's structure or ground state is in some doubt; see the notes after the results.", "values": {"sites": {"Sb": {"isomer_shift_mm_per_s": -7.59, "quadrupole_coupling_mm_per_s": 8.0, "Vzz_1e21_V_per_m2": -18.2, "asymmetry": 0.03, "Vzz_axis": "along b (towards a neighbouring S)"}}}, "structure": {"cell": {"a": 4.038, "b": 17.849, "c": 13.013}, "sites": [["Ba", "4a", 0, 0.1152, 0], ["Ba", "4a", 0, 0.132, 0.3577], ["Ga", "4a", 0, 0.4506, 0.2678], ["Sb", "4a", 0, 0.2016, 0.6527], ["S", "4a", 0, 0.0187, 0.6805], ["S", "4a", 0, 0.2909, 0.0156], ["S", "4a", 0, 0.3239, 0.3072], ["S", "4a", 0, 0.3381, 0.6768], ["S", "4a", 0, 0.4925, 0.9215]], "relaxed_in": "r²SCAN+rVV10", "starting_structure": "a calculated one from the Alexandria database"}, "ground_state": {"method": "r²SCAN+rVV10", "program": "dft", "energy_above_hull_meV_per_atom": 49, "magnetic_order": "none"}, "notes_on_the_results": {"notes": ["By Löwdin's projections, Sb's valence shell holds 1.88 s and 2.26 p electrons, of which the p orbital along the axis of Vzz holds 0.80 electrons, and the two across it 0.73 each on average. These counts move charge from anions to cations, so they compare only between sites with like neighbours, and to about 0.03 electron. In our tests an imbalance of under 0.2 electron followed the gradient poorly. In a few test crystals an s electron was worth about −19 mm/s of shift, and a p electron +1.", "The remaining notes are on the crystal's structure and ground state.", "The crystal lies 49 meV per atom above another structure of this formula, one from the Materials Project in space group Pnma."]}, "run_times": {"this_property": ["r²SCAN+rVV10 single point with electric field gradients (18 atoms, 120 k-points): 18 s on 16 vCPUs (AMD EPYC).", "r²SCAN+rVV10 single point (18 atoms, 120 k-points): 27 s on 16 vCPUs (Intel Xeon).", "Together these used 12 vCPU-minutes."]}}